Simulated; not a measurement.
{"formula": "As2SeS2", "space_group": "P2_1/c", "property": "point defect", "of": {"defect": "Yb on As's site", "site_is_one_of": [["As", "4e", 0.053, 0.1288, 0.2786], ["As", "4e", 0.288, 0.673, 0.9832]]}, "method": {"name": "r²SCAN+rVV10 supercell at one k-point, searched from several starting structures in PBEsol, corrected for its size, and set against HSE06's band edges", "program": "VASP 6.6.1, with our DFT code for the band edges and the permittivity, and pydefect 0.10.1 for the correction", "known_error": "Levels of a 4f shell weren't checked against measurement, but in r²SCAN Eu's lay 1.1 and 2.9 eV nearer the valence band, in two crystals, than an empirical model of spectra puts them; formation energies were 0.5 eV off for Schottky and Frenkel pairs, nearly all in halides, and a like calculation of neutral oxygen vacancies was 0.8 eV off."}, "notes": ["Charges from +3 to −1 were calculated, in a supercell of 60 atoms whose images lie 9.5 Å apart. There, at one mean-value k-point, away from Γ, VASP relaxed 17 defect structures with PBEsol, and then, with r²SCAN+rVV10, the best at each charge that the defect held. A relaxation stops, often at its first step in the second functional, once it is predicted to gain under 4 meV more in the first or 8 meV in the second, and that gain is counted. One that runs out of steps may have up to 50 meV left. The size correction (after Kumagai and Oba) uses a static permittivity of 7.8 to 15.4 by axis.", "Only the nearest neighbours are listed, so longer bonds may be left out.", "The remaining notes are on the crystal's structure and ground state.", "The gap in r²SCAN+rVV10 is typically 20 to 30% too narrow, by our tests."], "caution": "Some of these results are doubtful; see the notes after them.", "values": {"stable_charges": null, "transition_levels": null, "formation_energy_with_fermi_level_at_valence_band_top_eV": null, "formation_energy_with_fermi_level_in_mid_gap_eV": null}, "structure": {"cell": {"a": 4.483, "b": 9.459, "c": 11.922, "beta": 107.48}, "sites": [["As", "4e", 0.053, 0.1288, 0.2786], ["As", "4e", 0.288, 0.673, 0.9832], ["Se", "4e", 0.1803, 0.0825, 0.6633], ["S", "4e", 0.0603, 0.7044, 0.5987], ["S", "4e", 0.3688, 0.6313, 0.3831]], "relaxed_in": "r²SCAN+rVV10", "starting_structure": "a calculated one from the Materials Project"}, "ground_state": {"method": "r²SCAN+rVV10", "program": "our DFT code", "energy_above_hull_meV_per_atom": 20, "magnetic_order": "none"}, "notes_on_the_results": {"notes": ["The band edges are HSE06's, by our DFT code, 1.8 eV apart. Aligned by the mean electrostatic potential, HSE06's valence-band top lies 0.31 eV below r²SCAN+rVV10's, and its conduction-band bottom 0.25 eV above r²SCAN+rVV10's, whose gap is 1.23 eV with the supercell's settings. Unless it is said below, a deep level stays put while those edges move, so its depth changes by that edge's shift.", "The defect's levels aren't settled, since at a charge of +3, +2 and +1 a run didn't finish or didn't settle.", "The study goes on without counting those runs of the defect, so none of the numbers below is settled. That leaves no calculated state at a charge of +3, though one there may be stable. It may lie far lower, so any formation energy below may be far too high, and any charge beyond those that were calculated is a guess. As the Fermi level rises through the gap, the defect's charge goes from 0 to −1. (0/−1) lies 1.17 eV above the valence-band top and 0.62 eV below the conduction-band bottom. A missing state could only deepen the acceptor level.", "At a charge of −1, it has 4 S at 2.68 to 3.07 Å, 3 Se at 2.91 to 3.31 Å and 1 As at 3.14 Å, where As had 2 S at 2.26 to 2.31 Å and 1 Se at 2.45 Å, and lies 0.8 Å off the site. At a charge of 0, with one unpaired electron and 67% of the atoms' spin on one Yb, it has 4 S at 2.64 to 2.98 Å and 2 Se at 2.89 to 2.94 Å, where As had 2 S at 2.26 to 2.31 Å and 1 Se at 2.45 Å, and lies 0.9 Å off the site.", "Formation energy, not settled: 1.36 eV with the Fermi level in mid-gap (1.36 eV at the valence-band top and 0.74 eV at the conduction-band bottom), under the conditions of growth that favour the defect most, with chemical potentials, counted from the elements at 0 K, of −5.25 eV for Yb and −0.35 eV for As, in equilibrium with elemental Se, solid As₂S₃ from the Materials Project, solid As₂Se₂S from our own calculations and solid Yb₃S₄ (structure by analogy). These energies put the crystal 12 meV per atom above its competing phases of other formulas, which is within the functional's error, so it is taken as level with them, which narrows the chemical potentials' range or fixes them.", "At a charge of −1 the defect can capture a hole from the valence-band top, which frees 1.17 eV. Its luminescence isn't settled, since its levels aren't, so these numbers are only for information. The atoms then move, by 2.4 amu^½ Å in mass-weighted distance, and give 0.12 eV to phonons, so the emission peaks at 1.06 eV. Of that relaxation, 0.05 eV is the correction for the cell's size, mostly for the ions' polarisation beyond it. The motion and its forces are only those within the cell. They relax too little within the cell for the phonons' energy to be told from noise, but by a classical estimate the band is 0.18 eV wide at half its height at 300 K. As it came, that energy is 25 meV, for a Huang–Rhys factor of 4.6, which is only for information. The two states' parabolas cross 2.4 eV up, which is the classical barrier to capture without light. Any error in HSE06's gap passes into these energies.", "At a charge of +3, +2, +1 and −1 at least one starting structure didn't settle, or rearranged the whole cell, and is left out. It didn't settle on every site, so a lower one may have been missed. Where Yb has a partly filled d or f shell, its levels are less sure, since r²SCAN misplaces such a shell. Spin–orbit coupling is left out, though it is strong in the f shell of Yb.", "The remaining notes are on the crystal's structure and ground state.", "The crystal's relaxation moved far from the starting structure.", "The crystal lies 20 meV per atom above another structure of this formula, one from our own calculations in space group P2_1/c too but with its atoms arranged differently."]}, "run_times": {"this_property": ["Our DFT code, r²SCAN single point (20 atoms, 20 k-points): 13 s on 4 vCPUs (AMD EPYC).", "Our DFT code, r²SCAN single point (20 atoms, 84 k-points): 14 s on 16 vCPUs (AMD EPYC).", "Our DFT code, r²SCAN single point with band energies, 2 runs (20 atoms, 20 k-points): 9 s (bands at 19 k-points) and 15 s (bands at 63 k-points) on 16 vCPUs (AMD EPYC).", "Our DFT code, HSE06 single point with band energies (20 atoms, 45 k-points, bands at 2 k-points): 3.9 min on 32 vCPUs (AMD EPYC).", "Our DFT code, r²SCAN single point with band energies (20 atoms, 48 k-points, bands at 4 k-points): 9 s on 16 vCPUs (AMD EPYC).", "Our DFT code, r²SCAN DFPT Γ-point phonons, permittivity and Born charges with their ground state (20 atoms, 48 k-points, further k-points of its own for the field's response): 2.5 min on 16 vCPUs (AMD EPYC).", "pydefect, finite-size charge corrections, 11 runs: 2 to 3 s each on 4 vCPUs, summing to 25 s.", "Its runs, timed or not, include those on the perfect crystal, and any on an element, but not those behind its hull of competing phases."]}}